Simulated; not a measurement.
{"step": "Zn(C2H5)(hfac)* → Zn(hfac)* + C2H5*", "abbreviations": {"hfac": "hexafluoroacetylacetonate, C5HO2F6"}, "face": "Ru(0001)", "about": "Part of a network of reactions for the thermal atomic layer deposition of Ru on itself. The slab was cut from the crystal at rev-vdW-DF2's lattice (a = 2.711, c = 4.276 Å), and is 6.4 Å thick, with its lowest 50% of atoms held. In rev-vdW-DF2's tests of this slab with Cl, CO and an adatom, a finer k-mesh than the energies' moved an energy of adsorption by up to 0.01 eV (0.5%), a wider cell (where the site was the same) by 0.01 eV (0.6%), and more held layers by 0.07 eV (3.3%), where the percentages are of those energies' mean size.", "method": "Plane-wave PAW DFT in our DFT code. rev-vdW-DF2 made the structures and vibrations, from starts that learned potentials proposed, and r²SCAN+rVV10, optB88-vdW and RPBE are single points on those structures. optB88-vdW is close kin to rev-vdW-DF2, so their agreement shows little, and RPBE has no dispersion, so it binds large fragments too weakly. A star marks what is adsorbed. Each fragment is alone in its cell on a clean face, where a film that grows is crowded and rough. Energies are electronic, with no zero-point energy unless they say so. The slab is Ru100, with its lowest 50 atoms held, in a cell of 1.59 nm² by 25 Å, with a dipole correction. Its k-mesh is 2×2 shifted for structures and 3×3 shifted for energies, which are extrapolated from a Gaussian smearing of 0.2 eV. Each energy had a search for lower electronic states. rev-vdW-DF2's also tested for a magnet, and the other methods have spin only where it found one. Wavenumbers are with the slab held still, so by the reduced mass the stretch of a bond to one of its atoms is too low, by up to about half where that atom is much the lighter. Reactants and products are each at their lowest found, and apart, from runs that aren't among those timed here. Free molecules and solids were relaxed in rev-vdW-DF2 too, in cells and meshes of their own, and each method has one cutoff for them and the slab. Atoms count as bonded within 1.22 times the sum of their covalent radii plus 0.1 Å, and hollows of different stacking aren't told apart.", "search": "The learned potential PET-MAD began 18 scans and 40 guesses with the bonds half made, and refined the lowest, which it also tried at 24 other places. Another learned potential climbed from 32 copies of the lowest tops. DFT tried 1 of the lowest paths, and a lower one may exist. Moves between sites and conformers are taken to be faster than the step. One calculator jumped between all these structures, which is the likely cause of any warning on its trajectory's energy.", "known_errors": ["Against 15 barriers of small molecules on Ru, Rh, Ir and NiAl, derived from measurements (three are those of functionals that match molecular beams, one of them RPBE), the mean absolute error was 0.41 eV (46% of the mean size) in rev-vdW-DF2, 0.50 (55%) in r²SCAN+rVV10, 0.35 (39%) in optB88-vdW and 0.16 (18%) in RPBE. On average rev-vdW-DF2 put the 7 from the gas 0.56 eV (77%) too low, the 5 splittings on the surface 0.29 eV (31%) too low and the 3 recombinations 0.28 eV (22%) too high. In rev-vdW-DF2, 29 differences between them of over 0.2 eV (0.87 on average) were 58% off, and 86% had the right sign. So rev-vdW-DF2 missed our pass mark (0.2 eV and 25%, with differences under 50% off and 85% right in sign). RPBE met it. Trends between faces are barely tested. No measured case had a halogen, a precursor or a large ligand, or was on Mo or a silicide.", "In all 26 whole reactions that were checked against tabulated enthalpies (of metal halides, carbonyls and RuO₄), all four methods put the way from the gaseous precursor to the film too far uphill, by a mean 1.6 to 1.9 eV a molecule (47% to 57% of the mean size). Their spread doesn't show this error, and how it's shared among the steps is unknown.", "A random 162 steps were searched again on PET-MAD alone, about three times as hard and from another seed. In rev-vdW-DF2 its top was over 0.1 eV lower (about 14% of a typical barrier) in 24, and that much higher in 11. Only 10 of the lower ones were converged saddles that lead to the products, and those were at most 0.5 eV lower.", "As a test of the program alone, VASP made r²SCAN+rVV10 single points on the same structures for 1099 steps of smaller fragments without spin. Its barriers differed from our DFT code's by a mean 0.004 eV (0.6% of their mean size), and by at most 0.03."], "top_above_the_reactants_eV": {"rev-vdW-DF2": 0.21, "r²SCAN+rVV10": 0.1, "optB88-vdW": 0.33, "RPBE": 0.54, "range": "0.44 eV, 149% of their mean size (0.23 eV without RPBE)"}, "top_above_the_free_molecule_eV": {"rev-vdW-DF2": -2.74, "r²SCAN+rVV10": -3.59, "optB88-vdW": -2.66, "RPBE": 0.41, "range": "4.00 eV, 170% of their mean size (0.93 eV without RPBE)", "signs": "differ, but only by RPBE's"}, "reaction_energy_eV": {"rev-vdW-DF2": -0.36, "r²SCAN+rVV10": -0.38, "optB88-vdW": -0.2, "RPBE": -0.08, "range": "0.30 eV, 118% of their mean size (0.18 eV without RPBE)", "signs": "agree"}, "rates": {"about": "By transition-state theory, at kT/h over the highest in free energy of the top and the two sides, with no tunnelling, diffusion or count of equivalent paths. Where two fragments meet, a constant is per site, and is to be multiplied by both coverages. The adsorbate's atoms vibrate harmonically on a rigid slab, with imaginary modes and those under 50 cm⁻¹ raised to that, which understates the entropy of what is loosely bound.", "°C": [200, 300, 400], "forward": {"rev-vdW-DF2_zero_point_change_to_the_top_eV": -0.06, "rev-vdW-DF2_prefactor_over_the_top_at_300_°C_per_s": "2.5e+11", "log10_rate_constant_per_s": {"rev-vdW-DF2": [9.8, 10.1, 10.3], "r²SCAN+rVV10": [11.0, 11.0, 11.1], "optB88-vdW": [8.5, 9.0, 9.4], "RPBE": [6.3, 7.2, 7.8], "range": [4.7, 3.8, 3.3], "range_without_RPBE": [2.5, 2.0, 1.7]}}, "backward": {"rev-vdW-DF2_zero_point_change_to_the_top_eV": -0.01, "rev-vdW-DF2_prefactor_over_the_top_at_300_°C_per_s": "1.7e+12", "log10_rate_constant_per_s": {"rev-vdW-DF2": [6.3, 7.3, 8.1], "r²SCAN+rVV10": [7.2, 8.1, 8.7], "optB88-vdW": [6.7, 7.6, 8.3], "RPBE": [5.7, 6.9, 7.7], "range": [1.5, 1.2, 1.0], "range_without_RPBE": [0.9, 0.8, 0.6]}}, "from_the_gas": {"about": "Of an ideal gas that is trapped at every collision, and then either leaves or takes this step, on 15 sites a nm².", "collisions_per_site_and_s_at_10_Pa": [4700.0, 4200.0, 3900.0], "log10_chance_per_collision": {"rev-vdW-DF2": [0.0, 0.0, 0.0], "r²SCAN+rVV10": [0.0, 0.0, 0.0], "optB88-vdW": [0.0, 0.0, 0.0], "RPBE": [-12.2, -11.5, -11.0], "range": [12.2, 11.5, 11.0], "range_without_RPBE": [0.0, 0.0, 0.0]}}}, "in_rev-vdW-DF2": {"apart": {"Zn(C2H5)(hfac)*": "Zn to 3 Ru; O to 1 Ru (×2); C to 1 Ru (×3)", "Zn(hfac)*": "Zn to 3 Ru; O to 1 Ru (×2); C to 1 Ru (×3)", "C2H5*": "C to 3 Ru; H to 1 Ru (×2)"}, "along_the_path": {"top": {"eV_against_the_top_on_the_structures_mesh": 0.0, "parting_Zn1–C5_Å": 2.74, "bonded": "Zn to 3 Ru; C to 2 Ru; H to 1 Ru; C to 1 Ru (×3); O to 1 Ru"}, "after": {"eV_against_the_top_on_the_structures_mesh": -0.06, "parting_Zn1–C5_Å": 2.91, "bonded": "Zn to 3 Ru; C to 2 Ru; H to 1 Ru; O to 1 Ru (×2); C to 1 Ru (×3)"}}, "at_the_top": {"bonds_to_the_slab_Å": {"Zn1–Ru(s)": [2.52, 2.64, 2.64], "C2–Ru(s)": [2.19, 2.34], "H4–Ru(s)": [1.84], "C10–Ru(s)": [2.21], "C11–Ru(s)": [2.25], "C13–Ru(s)": [2.19], "O14–Ru(s)": [2.11]}, "own_bonds_Å": {"C2–H4": 1.19, "C2–C5": 1.53, "Zn1–O9": 1.95, "O9–C10": 1.36, "C10–C11": 1.45, "C11–C13": 1.48, "Zn1–O14": 2.11, "C13–O14": 1.4, "C13–C15": 1.53, "C15–F16": 1.36, "C15–F17": 1.35, "C15–F18": 1.37, "C10–C19": 1.53, "C19–F20": 1.36, "C19–F21": 1.35, "C19–F22": 1.37}, "bader_charge_e": -1.05, "bader_charges_e": {"Zn1": 0.79, "C2": -0.26, "C5": 0.01, "O9": -1.07, "C10": 0.53, "C11": -0.13, "C13": 0.43, "O14": -1.04, "C15": 1.72, "F16": -0.64, "F17": -0.64, "F18": -0.62, "C19": 1.7, "F20": -0.64, "F21": -0.61, "F22": -0.64}, "work_function_eV": {"clean": 5.29, "with_it": 5.07}, "d_band_centre_of_the_bonded_atoms_when_clean_eV": -1.46, "largest_move_of_a_slab_atom_Å": 0.2, "wavenumbers_cm-1": "18 25 55 58 62 68 81 92 105 129 147 162 170 193 198 227 235 248 256 279 305 327 351 380 401 403 466 478 495 508 553 566 593 605 614 678 724 769 774 879 880 956 966 976 981 1033 1044 1070 1087 1088 1148 1165 1203 1225 1239 1347 1367 1374 1421 1517 2076 2796 2843 2929 2935 3009", "structure_Å": "Zn1 0.00 0.00 2.05; C2 0.63 2.75 1.94; H3 -0.28 3.02 2.51; H4 1.06 3.85 1.85; C5 1.64 2.05 2.86; H6 2.45 1.52 2.32; H7 2.13 2.76 3.55; H8 1.15 1.28 3.50; O9 -1.01 -1.62 2.43; C10 -0.51 -2.88 2.24; C11 0.87 -3.28 2.12; H12 1.08 -4.30 2.46; C13 2.07 -2.42 2.07; O14 1.83 -1.04 1.99; C15 3.08 -2.69 3.18; F16 3.40 -4.00 3.28; F17 4.23 -1.99 3.01; F18 2.57 -2.31 4.39; C19 -1.40 -3.86 3.00; F20 -2.72 -3.63 2.79; F21 -1.19 -3.77 4.34; F22 -1.17 -5.18 2.67; Ru(s) -1.49 -0.83 0.04; Ru(s) 1.38 -0.79 -0.05; Ru(s) -0.06 1.67 0.17; Ru(s) 1.29 3.91 0.02; Ru(s) -0.11 -3.20 0.09; Ru(s) 2.64 -3.09 0.06"}}, "notes": ["Whatever has over nine atoms other than H is in a wider cell than the rest. Each energy is taken against its own cell's clean slab.", "No barrier was sought between the gas and its adsorbed state."], "run_times": ["a search for a fragment's poses with the learned potential PET-MAD (122 atoms): 1,154 s on 16 vCPUs (AMD EPYC).", "a search for a step's saddles with the learned potential PET-MAD (122 atoms): 2,328 s on 16 vCPUs (Intel Xeon).", "rev-vdW-DF2 search for a saddle and its ends in our DFT code, with the learned potential PET-MAD choosing the steps (122 atoms): 3,144 s on 16 vCPUs (Intel Xeon).", "rev-vdW-DF2 relaxation of a slab in our DFT code (100 atoms): 82 s on 16 vCPUs (AMD EPYC).", "rev-vdW-DF2 single point on a slab in our DFT code, with a search for lower electronic states, 3 runs (100 to 122 atoms): 47 to 927 s each on 16 vCPUs (AMD EPYC).", "r²SCAN+rVV10 single point on a slab in our DFT code, with a search for lower electronic states, 2 runs (100 to 122 atoms): 266 to 510 s each on 16 vCPUs (AMD EPYC).", "optB88-vdW single point on a slab in our DFT code, with a search for lower electronic states, 2 runs (100 to 122 atoms): 78 to 252 s each on 16 vCPUs (AMD EPYC, Intel Xeon).", "RPBE single point on a slab in our DFT code, with a search for lower electronic states, 2 runs (100 to 122 atoms): 54 to 103 s each on 16 vCPUs (AMD EPYC).", "searches for saddles and their ends with a learned potential, and not DFT (122 atoms): 28 s on one shared H100.", "rev-vdW-DF2 force constants of an adsorbate by finite differences in our DFT code, 4 runs (122 atoms): 1,050 to 1,942 s each on 16 vCPUs (AMD EPYC, Intel Xeon)."]}